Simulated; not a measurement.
{"formula": "NdYBr5", "space_group": "P2_1/m", "property": "refractive index and optical absorption", "method": {"name": "r²SCAN+rVV10 by independent particles, moved to HSE06's gap, without excitons, local fields, phonons or spin–orbit coupling", "program": "our DFT code", "known_error": "We have no test on magnets or with 4f electrons held in the core, and in our tests on 54 other crystals with direct gaps over 1.2 eV, it missed the refractive index measured below the gap by 3% on average."}, "notes": ["In a magnet one shift for all transitions is crude, and those within an ion's own shell, which colour many such crystals, are missing. The 4f electrons of Nd are held in the core, so every transition from or to them is missing, and the real crystal can absorb light below these onsets.", "The onsets share the error of HSE06's gap. We have no test on such magnets, and in our tests on 44 magnetic insulators of 3d metals HSE06 missed the measured gap by 0.7 eV on average.", "The remaining notes are on the crystal's structure and ground state.", "Nd is calculated as trivalent, with its 4f electrons held in the core, so their moment and levels are left out. Its PAW file is pslibrary's, regenerated with an added f projector that was set by agreement with VASP.", "Nd is really divalent in salts such as its diiodide, but is held trivalent here. This crystal's salt-forming anions can't take three electrons from each Nd, so it may really hold Nd²⁺, with another gap, volume and energy, or lie above a mixture that does.", "r²SCAN+rVV10 can choose the wrong magnetic order, or give one to a crystal that really has none."], "caution": "The crystal's structure or ground state is in some doubt; see the notes after the results.", "values": {"refractive_index_at_long_wavelengths": 2.36, "electronic_permittivity": 5.59, "refractive_index_at_589_nm": 2.1, "refractive_index_at_589_nm_by_polarisation": {"at 20° from a": 1.87, "along b": 2.14, "at 20° from c": 2.3}, "birefringence_at_long_wavelengths": 0.354, "birefringence_at_589_nm": 0.432, "abbe_number": null, "onset_of_direct_absorption_at_1_per_μm_eV": 1.08, "onset_above_band_gap_eV": 0.19, "onset_of_direct_absorption_at_10_per_μm_eV": 1.72, "direct_absorption_at_589_nm_per_μm": 6.0, "efficiency_of_an_ideal_solar_cell_0.5_μm_thick_by_direct_absorption_percent": 24.1}, "structure": {"cell": {"a": 7.786, "b": 4.065, "c": 13.107, "beta": 89.62}, "sites": [["Nd", "2e", 0.0844, 0.25, 0.1608], ["Y", "2e", 0.58, 0.25, 0.657], ["Br", "2e", 0.1527, 0.25, 0.9279], ["Br", "2e", 0.3127, 0.25, 0.4882], ["Br", "2e", 0.6554, 0.25, 0.2797], ["Br", "2e", 0.6404, 0.25, 0.8766], ["Br", "2e", 0.9514, 0.25, 0.6741]], "relaxed_in": "r²SCAN+rVV10", "starting_structure": "a calculated one from the Alexandria database"}, "ground_state": {"method": "r²SCAN+rVV10", "program": "our DFT code", "energy_above_hull_meV_per_atom": 0, "magnetic_order_without_4f_moments": "antiferromagnetic"}, "notes_on_the_results": {"notes": ["Every transition is moved up by 0.33 eV, which makes the least direct gap 1.08 eV, as in HSE06. The band gap in HSE06 is 0.89 eV, and without phonons nothing is absorbed between the two.", "The transition across r²SCAN+rVV10's least direct gap is weak: its Kane energy 2|p|²/m is 0.15 eV, as a mean over polarisations. That is summed over the 2 transitions within about 0.03 eV of the lowest. The first transition at that point whose mean Kane energy is 1 eV or more lies 1.51 eV higher.", "The polarisations' onsets lie close together: their spread, from where one reaches 1 per μm to where all do, is 0.05 eV.", "Up to 8 eV, the mean ε₂, smoothed by 0.1 eV, has peaks of 1.5 at 1.2 eV, 2.8 at 1.8 eV, 3.4 at 2.6 eV and 8.2 at 7.2 eV.", "Light of 589 nm lies above the direct gap, so the index there is the real part of a complex one, which we haven't tested and which can change fast with the wavelength. The mean index doesn't rise from 656 nm to 486, where it is 2.40 and 2.34, so it has no Abbe number.", "Sunlight (AM1.5G) offers 52.1 mA/cm² above the band gap of 0.89 eV, of which a film 500 nm thick on a mirror, with no reflection at its front, absorbs 43.5 by direct transitions. With only the radiative loss of a perfect absorber with that gap, a film's efficiency would be 24.1%.", "The remaining notes are on the crystal's structure and ground state.", "The crystal's strongest bonds, judged by their lengths, formed layers before its relaxation, and now form a three-dimensional network."]}, "run_times": {"this_property": ["Our DFT code, HSE06 single point with band energies (28 atoms, 10 k-points, bands at 8 k-points, spin-polarised): 7.6 min on 32 vCPUs (AMD EPYC).", "Our DFT code, r²SCAN+rVV10 single point with independent-particle optics (28 atoms, 60 k-points, 30-point k-mesh for the optics, 299 bands, k·p interpolation between the k-points, spin-polarised): 83 s on 16 vCPUs (AMD EPYC).", "Our DFT code, r²SCAN+rVV10 single point with independent-particle optics (28 atoms, 60 k-points, 1 k-point for the optics, 84 empty bands, spin-polarised): 79 s on 16 vCPUs (Intel Xeon).", "Together these used 4.8 vCPU-hours."]}}